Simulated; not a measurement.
{"formula": "LaNiPtSb2", "space_group": "P4/nmm", "property": "Bader charges", "method": {"name": "r²SCAN, with Bader's analysis of the density", "program": "our DFT code", "known_error": "In our tests on over 100 crystals, our DFT code's and VASP's mean charges of an element differed by 0.01 e in the median, and by about 0.3 e at most, in perchlorates, where our DFT code's match a calculation with all the electrons."}, "notes": ["Sites are numbered by element in the order of the structure's list, and are given only where an element's atoms differ by 0.05 e or more.", "A Bader charge is not an oxidation state: in a salt it's usually smaller, and in an alloy it also counts how the atoms share the space.", "Our own script averages the atoms' charges, and gives any maximum of the density on a bond between two like atoms of a non-metal or metalloid to those atoms.", "Electrons between the atoms, as in an electride, count as an atom's unless the density has a maximum there.", "The values leave out spin–orbit coupling."], "structure": {"origin_choice": 2, "cell": {"a": 4.636, "c": 9.979}, "sites": [["La", "2c", 0.25, 0.25, 0.246], ["Ni", "2c", 0.25, 0.25, 0.6114], ["Pt", "2a", 0.75, 0.25, 0], ["Sb", "2b", 0.75, 0.25, 0.5], ["Sb", "2c", 0.25, 0.25, 0.8612]], "relaxed_in": "r²SCAN", "starting_structure": "a calculated one from the Open Quantum Materials Database"}, "values": {"mean_charges_e": {"La": 1.59, "Ni": -0.43, "Pt": -0.99, "Sb": -0.09}, "charges_of_unlike_sites_e": {"Sb1": -0.28, "Sb2": 0.1}, "mean_basin_volumes_Å3": {"La": 22.2, "Ni": 15.4, "Pt": 22.9, "Sb": 23.4}}, "ground_state": {"method": "r²SCAN", "program": "our DFT code", "energy_above_hull_meV_per_atom": 44, "magnetic_order": "none"}, "run_times": {"this_property": ["Our DFT code, r²SCAN single point with Bader charges (10 atoms, 432 k-points): 39 s on 4 vCPUs (AMD EPYC)."]}}